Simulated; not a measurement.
{"formula": "Hf3Ni2Pd2P4", "space_group": "Pm", "property": "band gap", "method": {"name": "HSE06, without phonons or spin–orbit coupling, but for the values that name the coupling", "program": "dft", "known_error": "In our tests HSE06 closed several narrow gaps, of up to 0.3 eV, and an optical one of 0.75 eV. A zero can also be false where the real crystal has a lower symmetry."}, "structure": {"cell": {"a": 6.396, "b": 3.731, "c": 7.146, "beta": 91.21}, "sites": [["Hf", "1a", 0, 0, 0], ["Hf", "1a", 0.4935, 0, 0.8499], ["Hf", "1b", 0.5526, 0.5, 0.4721], ["Ni", "1a", 0.3915, 0, 0.2189], ["Ni", "1b", 0.6514, 0.5, 0.1053], ["Pd", "1a", 0.8809, 0, 0.5921], ["Pd", "1b", 0.1783, 0.5, 0.7225], ["P", "1a", 0.274, 0, 0.5192], ["P", "1a", 0.7602, 0, 0.2723], ["P", "1b", 0.2865, 0.5, 0.0628], ["P", "1b", 0.7787, 0.5, 0.8045]], "relaxed_in": "r²SCAN", "starting_structure": "a calculated one from the Open Quantum Materials Database"}, "values": {"band_gap_eV": 0.0, "band_gap_with_spin_orbit_eV": 0.0}, "ground_state": {"method": "r²SCAN", "program": "dft", "energy_above_hull_meV_per_atom": 34, "band_gap_eV": 0.0, "band_gap_with_spin_orbit_eV": 0.0, "magnetic_order": "none"}, "notes_on_the_results": {"notes": ["The valence and conduction bands overlap, by at least 0.39 eV.", "When HSE06 is made self-consistent with spin–orbit coupling, any gap is still under 0.05 eV."]}, "run_times": {"this_property": ["HSE06 single point with band energies (11 atoms, 105 k-points, bands at 15 k-points): 46 s on 16 vCPUs (AMD EPYC).", "HSE06+SOC single point with band energies (11 atoms, 105 k-points, bands at 4 k-points): 4.4 min on 32 vCPUs (AMD EPYC).", "Together these used 2.6 vCPU-hours."]}}